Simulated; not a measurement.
{"formula": "Y3Co2Pd", "space_group": "P4/mmm", "property": "orbital make-up of the electronic states", "method": {"name": "r²SCAN, with Löwdin's projections of the states", "program": "our DFT code", "known_error": "In our tests on 61 crystals, our DFT code and VASP agreed within 0.05 eV on a centre and 1 point on a share nine times in ten, but another choice of orbitals often changes a share by 10 to 60% of itself, and typically moves a centre by 0.1 eV, or by 0.3 for an early metal's d and 0.7 for a metal's p."}, "notes": ["Our DFT code projects the states on free atoms' orbitals, made orthogonal by Löwdin's method, and our own script averages over energy, so counts and shares are approximate.", "A shell's centre is the mean energy of the middle 80% of its filled states, over all its element's atoms, and its marks are the means around their 10% and 90% points. Its count includes its share of the bonds, so a formally empty shell has one too.", "Energies are from the Fermi level, and states are counted down to −12 eV, or −17 for Y 4d. A shell may have gaps between its marks, so its centre is a mean and needn't be a level. Weight in a distant band can pull a mark far out, and the centre too.", "Densities of states are of both spins, and are converged to about 5%, except beside narrow peaks and in dips. Those at the Fermi level are averaged over about 0.1 eV, so beside a steep edge they take in its tail.", "The rest of the states lies in shells that aren't named, such as most elements' outer s, or in no orbital, as between the atoms. Most metals' empty p shells aren't projected on, so their neighbours' counts and shares take in part of that weight.", "The d shell of Y is wide enough to take in part of the neighbours' states, so its weight in the filled states and at the Fermi level can be too high.", "The remaining notes are on the crystal's structure and ground state.", "r²SCAN puts the magnetic metals Cr, Fe and Co too low in energy beside many of their compounds, so one that has been made can seem unstable, most of all where that element is among its competing phases.", "r²SCAN can give a metal moments that are too large, or that the real one lacks, and can choose the wrong order."], "structure": {"cell": {"a": 3.434, "c": 10.248}, "sites": [["Y", "1a", 0, 0, 0], ["Y", "2g", 0, 0, 0.3257], ["Co", "2h", 0.5, 0.5, 0.1684], ["Pd", "1d", 0.5, 0.5, 0.5]], "relaxed_in": "r²SCAN", "starting_structure": "a calculated one from the Alexandria database"}, "values": {"filled_shells": {"Y 4d": {"electrons_per_atom": 2.2, "centre_eV": -1.92, "lower_mark_eV": -3.8, "upper_mark_eV": -0.5}, "Co 3d": {"electrons_per_atom": 7.8, "centre_eV": -1.77, "lower_mark_eV": -2.9, "upper_mark_eV": -0.8}, "Pd 4d": {"electrons_per_atom": 9.3, "centre_eV": -3.44, "lower_mark_eV": -4.1, "upper_mark_eV": -2.4}}, "states_at_the_fermi_level_per_eV_per_atom": 0.39, "mean_states_per_eV_per_atom_in_ranges_from_the_fermi_level": {"−1.5 to 0 eV": 1.18, "−0.3 to 0 eV": 0.4, "0 to 0.3 eV": 0.43, "0 to 1.5 eV": 0.57}, "shares_at_the_fermi_level_percent": {"Y 4d": 54, "Co 3d": 13, "Pd 4d": 3, "the rest": 29}, "states_at_the_fermi_level_per_eV_per_atom_of_its_element": {"Y 4d": 0.42, "Co 3d": 0.16, "Pd 4d": 0.079}}, "ground_state": {"method": "r²SCAN", "program": "our DFT code", "energy_above_hull_meV_per_atom": 7, "magnetic_order": "ferromagnetic"}, "notes_on_the_results": {"notes": ["Within 1.5 eV of the Fermi level the density of states, per eV and atom and averaged over about 0.1 eV, is highest (1.91) at −1.25 eV. Within 1.5 eV of the Fermi level it is lowest (0.39) at the Fermi level."]}, "run_times": {"this_property": ["Our DFT code, r²SCAN single point with density of states (6 atoms, 400 k-points, 2,527-point k-mesh for the density of states, spin-polarised): 29 s on 16 vCPUs (AMD EPYC)."]}}